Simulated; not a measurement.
{"formula": "YScNi4", "space_group": "F-43m", "property": "plasma frequency and Fermi velocity", "method": {"name": "r²SCAN", "program": "The DFT code and BoltzTraP2 26.3.1", "known_error": "In our tests on 28 metals, its plasma frequencies missed the measured ones by 13% in the median and were mostly too high, most of all in the magnets Fe and FeSn, at 1.7 and 2.6 times the measured."}, "notes": ["BoltzTraP2 interpolated the bands from 220 irreducible k-points. The sums over the Fermi surface are at 300 K, without spin–orbit coupling. The plasma frequency is Drude's, unscreened. All electrons are taken to have one mean free path λ, which isn't calculated. Correlations that make electrons heavier are left out."], "values": {"plasma_frequency_eV": 3.07, "rms_fermi_velocity_1e5_m_per_s": 3.25, "resistivity_times_mean_free_path_1e-16_ohm_m2": 18.6}, "structure": {"cell": {"a": 6.989}, "sites": [["Y", "4a", 0, 0, 0], ["Sc", "4c", 0.25, 0.25, 0.25], ["Ni", "16e", 0.6242, 0.6242, 0.6242]], "relaxed_in": "r²SCAN", "starting_structure": "a calculated one from the Alexandria database"}, "ground_state": {"method": "r²SCAN", "program": "dft", "energy_above_hull_meV_per_atom": 13, "magnetic_order": "none"}, "notes_on_the_results": {"notes": ["On their own k-mesh, these sums have 0.49 states per eV and atom at the Fermi level."]}, "run_times": {"this_property": ["r²SCAN single point with band energies, 5 runs (6 atoms, 8×8×8 k-mesh): from 6 s (bands at 45 k-points) to 29 s (bands at 320 k-points) on 4 vCPUs (AMD EPYC), summing to 86 s.", "BoltzTraP2, band interpolation and Boltzmann transport, 3 runs (6 atoms, 7 bands): from 5 s (45 irreducible k-points) to 6 s (220 irreducible k-points) on 4 vCPUs, summing to 17 s.", "Together these used 6.9 vCPU-minutes."]}}